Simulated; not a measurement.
{"formula": "Pd3Au2Sb2", "space_group": "C2/m", "property": "Bader charges", "method": {"name": "r²SCAN, with Bader's analysis of the density", "program": "our DFT code", "known_error": "In our tests on over 100 crystals, our DFT code's and VASP's mean charges of an element differed by 0.01 e in the median, and by about 0.3 e at most, in perchlorates, where our DFT code's match a calculation with all the electrons."}, "notes": ["Sites are numbered by element in the order of the structure's list, and are given only where an element's atoms differ by 0.05 e or more.", "A Bader charge is not an oxidation state: in a salt it's usually smaller, and in an alloy it also counts how the atoms share the space.", "Our own script averages the atoms' charges, and gives any maximum of the density on a bond between two like atoms of a non-metal or metalloid to those atoms.", "Electrons between the atoms, as in an electride, count as an atom's unless the density has a maximum there.", "The values leave out spin–orbit coupling."], "values": {"mean_charges_e": {"Pd": -0.24, "Au": -0.21, "Sb": 0.56}, "charges_of_unlike_sites_e": {"Pd1": -0.18, "Pd2": -0.27}, "mean_basin_volumes_Å3": {"Pd": 16.4, "Au": 20.0, "Sb": 19.2}}, "structure": {"cell": {"a": 8.37, "b": 4.408, "c": 7.254, "beta": 107.59}, "sites": [["Pd", "2a", 0, 0, 0], ["Pd", "4i", 0.2718, 0, 0.8266], ["Au", "4i", 0.1402, 0, 0.4167], ["Sb", "4i", 0.4181, 0, 0.2164]], "relaxed_in": "r²SCAN", "starting_structure": "a calculated one from the Alexandria database"}, "ground_state": {"method": "r²SCAN", "program": "our DFT code", "energy_above_hull_meV_per_atom": 84, "magnetic_order": "none"}, "notes_on_the_results": {"notes": ["The remaining notes are on the crystal's structure and ground state.", "The crystal's relaxation began in space group P-1 with 7 atoms in the primitive cell, and ended within 0.03 Å of the higher symmetry of space group C2/m."]}, "run_times": {"this_property": ["Our DFT code, r²SCAN single point with Bader charges (7 atoms, 792 k-points): 22 s on 16 vCPUs (AMD EPYC)."]}}